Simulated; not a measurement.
{"formula": "CsBiZn2Br8", "space_group": "R-3", "property": "Bader charges", "method": {"name": "r²SCAN+rVV10, with Bader's analysis of the density", "program": "our DFT code", "known_error": "In our tests on over 100 crystals, our DFT code's and VASP's mean charges of an element differed by 0.01 e in the median, and by about 0.3 e at most, in perchlorates, where our DFT code's match a calculation with all the electrons."}, "notes": ["Sites are numbered by element in the order of the structure's list, and are given only where an element's atoms differ by 0.05 e or more.", "A Bader charge is not an oxidation state: in a salt it's usually smaller, and in an alloy it also counts how the atoms share the space.", "Our own script averages the atoms' charges, and gives any maximum of the density on a bond between two like atoms of a non-metal or metalloid to those atoms.", "The values leave out spin–orbit coupling.", "The remaining notes are on the crystal's structure and ground state.", "Without spin–orbit coupling, the gap in r²SCAN+rVV10 of a compound of Pb, Bi or Po can be far wider than the real one, as it is in PbTe and Bi₂Te₃.", "With spin–orbit coupling a gap in r²SCAN+rVV10 is usually too narrow, so it needn't be nearer the real one than the gap without."], "values": {"mean_charges_e": {"Cs": 0.87, "Bi": 1.55, "Zn": 1.02, "Br": -0.56}, "charges_of_unlike_sites_e": {"Br1": -0.6, "Br2": -0.54}, "mean_basin_volumes_Å3": {"Cs": 39.4, "Bi": 22.0, "Zn": 13.9, "Br": 37.2}}, "structure": {"cell": {"a": 6.765, "c": 29.25}, "sites": [["Cs", "3a", 0, 0, 0], ["Bi", "3b", 0, 0, 0.5], ["Zn", "6c", 0, 0, 0.2525], ["Br", "6c", 0, 0, 0.3319], ["Br", "18f", 0.0064, 0.3189, 0.8897]], "relaxed_in": "r²SCAN+rVV10", "starting_structure": "a calculated one from the Alexandria database"}, "ground_state": {"method": "r²SCAN+rVV10", "program": "our DFT code", "energy_above_hull_meV_per_atom": 27, "magnetic_order": "none"}, "run_times": {"this_property": ["Our DFT code, r²SCAN+rVV10 single point with Bader charges (12 atoms, 108 k-points): 53 s on 4 vCPUs (Intel Xeon)."]}}